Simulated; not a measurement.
{"series": "Ir(C2H4)2(acac)* → Ir(C2H4)2* + acac* (acac is acetylacetonate, C5H7O2) on Ir(211)", "what_changes": "the layer that covers the face", "about": "These values are gathered from the members' own records, and the series may have further members that aren't given here. A pair of members is compared in the methods that have both. The methods disagree on it if two put it in opposite orders, each by more than any stated margin, and it's otherwise too close to tell if one is within that margin. Signs are counted likewise. A percentage is null where the mean size is within the margin. Agreement between methods doesn't show that they're right.", "quantities": [{"quantity": "the top above the free molecule, in eV", "methods_and_checks": ["Plane-wave PAW DFT. rev-vdW-DF2 made the structures and vibrations, from starts that learned potentials proposed, and r²SCAN+rVV10, optB88-vdW and RPBE are single points on those structures. optB88-vdW is close kin to rev-vdW-DF2, so their agreement shows little. RPBE has no dispersion, so it binds large fragments too weakly, to the slab and to each other. A star marks what is adsorbed. Energies are electronic, with no zero-point energy unless they say so. PET-MAD ran with D3 dispersion. A covered cell keeps its whole layer, and no barrier to getting through that is counted. Against 15 barriers of small molecules on Ru, Rh, Ir and NiAl, derived from measurements (three are those of functionals that match molecular beams, one of them RPBE), the mean absolute error was 0.41 eV (46% of the mean size) in rev-vdW-DF2, 0.50 (55%) in r²SCAN+rVV10, 0.35 (39%) in optB88-vdW and 0.16 (18%) in RPBE. On average rev-vdW-DF2 put the 7 from the gas 0.56 eV (77%) too low, the 5 splittings on the surface 0.29 eV (31%) too low and the 3 recombinations 0.28 eV (22%) too high. In rev-vdW-DF2, 29 differences between them of over 0.2 eV (0.87 on average) were 58% off, and 86% had the right sign. So rev-vdW-DF2 missed our pass mark (0.2 eV and 25%, with differences under 50% off and 85% right in sign). RPBE met it. Trends between faces are barely tested. No measured case had a halogen, a precursor or a large ligand, or was on Mo or a silicide. That check is of clean faces. Among spectators only two values were checked, water's binding among O on Ru and CO's barrier to burning among O on Rh (with 0.44 of a layer, against the measured 0.5), and the mean absolute error was 0.18 eV (20% of the mean size) in rev-vdW-DF2, 0.33 (37%) in r²SCAN+rVV10, 0.18 (21%) in optB88-vdW and 0.27 (30%) in RPBE. These are too few for a pass."], "members": [{"member": "none", "rev-vdW-DF2": -3.16, "r²SCAN+rVV10": -3.75, "optB88-vdW": -3.17, "RPBE": -0.71}, {"member": "acac*, 3 in the cell, or 1.6 a nm² (acac is acetylacetonate, C5H7O2)", "note": "The reactants are still whole on both sides of this saddle, so it only changes how they're bound. Its own record lists doubts. ", "rev-vdW-DF2": -2.06, "r²SCAN+rVV10": -2.62, "optB88-vdW": -2.22, "RPBE": 1.03}, {"member": "B*, 4 in the cell, or 2.2 a nm²", "note": "Its own record lists doubts.", "rev-vdW-DF2": -3.05, "r²SCAN+rVV10": -3.62, "optB88-vdW": -3.05, "RPBE": -0.52}, {"member": "Si*, 4 in the cell, or 2.2 a nm²", "note": "Its own record lists doubts.", "rev-vdW-DF2": -3.07, "r²SCAN+rVV10": -3.71, "optB88-vdW": -3.04, "RPBE": -0.56}, {"member": "Al*, 8 in the cell, or 4.4 a nm²", "note": "Its own record lists doubts.", "rev-vdW-DF2": -3.28, "r²SCAN+rVV10": -3.9, "optB88-vdW": -3.26, "RPBE": -0.44}, {"member": "H*, 10 in the cell, or 5.5 a nm²", "note": "Its own record lists doubts.", "rev-vdW-DF2": -1.91, "r²SCAN+rVV10": -2.52, "optB88-vdW": -1.89, "RPBE": 0.71}, {"member": "CH3*, 12 in the cell, or 6.6 a nm²", "note": "The reactants are still whole on both sides of this saddle, so it only changes how they're bound. Its own record lists doubts.", "rev-vdW-DF2": 0.07, "r²SCAN+rVV10": -0.44, "optB88-vdW": 0.0, "RPBE": 4.01}, {"member": "CO*, 14 in the cell, or 7.7 a nm²", "note": "The reactants are still whole on both sides of this saddle, so it only changes how they're bound. Its own record lists doubts.", "rev-vdW-DF2": -0.53, "r²SCAN+rVV10": -1.19, "optB88-vdW": -0.62, "RPBE": 3.8}, {"member": "NH*, 14 in the cell, or 7.7 a nm²", "note": "The reactants are still whole on both sides of this saddle, so it only changes how they're bound. Its own record lists doubts.", "rev-vdW-DF2": -0.42, "r²SCAN+rVV10": -1.07, "optB88-vdW": -0.47, "RPBE": 2.8}, {"member": "O*, 14 in the cell, or 7.7 a nm²", "note": "On the lowest proposed path DFT couldn't converge this step's saddle, so the barrier is only an estimate, which may be too high or too low. Its own record lists doubts.", "r²SCAN+rVV10": -1.25, "optB88-vdW": -0.54, "RPBE": 2.91}]}]}